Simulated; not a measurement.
{"formula": "CsMn4Cl9", "space_group": "I4_1/a", "property": "Bader charges", "method": {"name": "r²SCAN+U+rVV10 (U = 1.7 eV on Mn), with Bader's analysis of the density", "program": "our DFT code", "known_error": "In our tests on over 100 crystals, our DFT code's and VASP's mean charges of an element differed by 0.01 e in the median, and by about 0.3 e at most, in perchlorates, where our DFT code's match a calculation with all the electrons."}, "notes": ["A Bader charge is not an oxidation state: in a salt it's usually smaller, and in an alloy it also counts how the atoms share the space.", "Our own script averages the atoms' charges, and gives any maximum of the density on a bond between two like atoms of a non-metal or metalloid to those atoms.", "The remaining notes are on the crystal's structure and ground state.", "In our tests on five chlorides and bromides, the gap in r²SCAN with a U was up to 1.5 eV too narrow.", "r²SCAN+U+rVV10 can choose the wrong magnetic order, or give one to a crystal that really has none."], "values": {"mean_charges_e": {"Cs": 0.9, "Mn": 1.45, "Cl": -0.74}, "mean_basin_volumes_Å3": {"Cs": 37.9, "Mn": 11.2, "Cl": 29.2}}, "structure": {"origin_choice": 2, "cell": {"a": 11.589, "c": 10.295}, "sites": [["Cs", "4a", 0, 0.25, 0.125], ["Mn", "16f", 0.1039, 0.0431, 0.6319], ["Cl", "4b", 0, 0.25, 0.625], ["Cl", "16f", 0.0971, 0.0428, 0.3808], ["Cl", "16f", 0.1022, 0.051, 0.8706]], "relaxed_in": "r²SCAN+U+rVV10 (U = 1.7 eV on Mn)", "starting_structure": "a calculated one from the Materials Project"}, "ground_state": {"method": "r²SCAN+U+rVV10", "program": "our DFT code", "energy_above_hull_meV_per_atom": 0, "magnetic_order": "antiferromagnetic"}, "run_times": {"this_property": ["Our DFT code, r²SCAN+U+rVV10 single point with Bader charges (56 atoms, 32 k-points, spin-polarised): 3.5 min on 16 vCPUs (AMD EPYC)."]}}